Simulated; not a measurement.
{"formula": "C16H20NiO10", "space_group": "P-1", "property": "refractive index and optical absorption", "method": {"name": "r²SCAN+rVV10 by independent particles, moved to HSE06's gap, without excitons, local fields, phonons or spin–orbit coupling", "program": "dft", "known_error": "We have no test on magnets, and in our tests on 54 other crystals with direct gaps over 1.2 eV, it missed the refractive index measured below the gap by 3% on average."}, "notes": ["In a magnet one shift for all transitions is crude, and those within an ion's own shell, which colour many such crystals, are missing. Local fields would lower the index and the absorption most for light polarised perpendicular to its chains.", "The onsets share the error of HSE06's gap. In our tests on 44 magnetic insulators of 3d metals, HSE06 missed the measured gap, mostly an edge of absorption, by 0.7 eV on average, and was usually too wide.", "Coordinates of k are in the reciprocal axes of the conventional cell.", "The remaining notes are on the crystal's structure and ground state.", "Without a U, the gap in r²SCAN+rVV10 of a compound with moments on an open d shell can be several times too narrow.", "r²SCAN+rVV10 can choose the wrong magnetic order, or give one to a crystal that really has none."], "caution": "The crystal's structure or ground state is in some doubt; see the notes after the results.", "values": {"refractive_index_at_long_wavelengths": 1.79, "electronic_permittivity": 3.19, "refractive_index_at_589_nm": 1.84, "refractive_index_at_589_nm_by_polarisation": {"at 48° from a": 1.54, "at 33° from b": 1.88, "at 38° from c": 2.08}, "birefringence_at_long_wavelengths": 0.45, "birefringence_at_589_nm": 0.54, "abbe_number": 17, "onset_of_direct_absorption_at_1_per_μm_eV": 3.82, "onset_above_band_gap_eV": 0.23, "onset_of_direct_absorption_at_10_per_μm_eV": 3.87, "direct_absorption_at_589_nm_per_μm": 0, "efficiency_of_an_ideal_solar_cell_0.5_μm_thick_by_direct_absorption_percent": 0.2}, "structure": {"cell": {"a": 4.836, "b": 5.519, "c": 14.979, "alpha": 86.72, "beta": 82.6, "gamma": 85.11}, "sites": [["Ni", "1a", 0, 0, 0], ["H", "2i", 0.0593, 0.6736, 0.4024], ["H", "2i", 0.087, 0.3101, 0.302], ["H", "2i", 0.258, 0.6335, 0.944], ["H", "2i", 0.227, 0.2747, 0.7204], ["H", "2i", 0.2275, 0.3009, 0.8791], ["H", "2i", 0.2821, 0.63, 0.5026], ["H", "2i", 0.346, 0.4603, 0.2283], ["H", "2i", 0.4373, 0.7216, 1.0176], ["H", "2i", 0.4438, 0.0657, 0.876], ["H", "2i", 0.437, 0.4217, 0.3749], ["C", "2i", 0.0768, 0.161, 0.6019], ["C", "2i", 0.0856, 0.9839, 0.5377], ["C", "2i", 0.0755, 0.2662, 0.1619], ["C", "2i", 0.239, 0.1342, 0.6719], ["C", "2i", 0.2356, 0.2933, 0.2407], ["C", "2i", 0.2663, 0.7756, 0.5489], ["C", "2i", 0.4191, 0.9252, 0.6807], ["C", "2i", 0.4306, 0.7448, 0.6188], ["O", "2i", 0.1423, 0.5943, 0.8421], ["O", "2i", 0.1732, 0.1072, 0.1068], ["O", "2i", 0.2506, 0.6862, 0.0062], ["O", "2i", 0.3089, 0.1659, 0.9154], ["O", "2i", 0.4282, 0.0868, 0.2489]], "relaxed_in": "r²SCAN+rVV10", "starting_structure": "a measured one from the Crystallography Open Database"}, "ground_state": {"method": "r²SCAN+rVV10", "program": "dft", "energy_above_hull_meV_per_atom": 151, "magnetic_order": "ferromagnetic", "kind_of_order_is_decided_in_this_method": false}, "notes_on_the_results": {"notes": ["Every transition is moved up by 0.73 eV, which makes the least direct gap 3.79 eV, as in HSE06. The band gap in HSE06 is 3.58 eV, and without a phonon or the flip of a spin nothing is absorbed between the two.", "The transition across r²SCAN+rVV10's least direct gap, at the zone-boundary point k = (0.5, 0, 0.5), is forbidden or nearly so: its Kane energy 2|p|²/m is under 0.01 eV. The first transition at that point whose mean Kane energy is 1 eV or more lies 0.30 eV higher. But absorption is strong just above that gap, so the transition across the least direct gap doesn't describe the edge.", "Some polarisation reaches 1 per μm at 3.80 eV, and at 5.12 eV all of them do, a spread of 1.32 eV. The first polarisation lies at 41° from a and the last at 29° from c, 56° apart. In between, the strongest absorption falls back to 1.1 per μm, at 4.63 eV.", "Up to 11 eV, the mean ε₂, smoothed, has peaks of 3.6 at 4.2 eV, 2.7 at 5.7 eV, 2.7 at 7.8 eV and 1.2 at 9.0 eV.", "The remaining notes are on the crystal's structure and ground state.", "Its volume ends 6% smaller than in the measured structure from which it began. The calculation leaves out thermal and zero-point expansion.", "The magnetic order is undecided, since the lowest states are too close to rank with confidence."]}, "run_times": {"this_property": ["HSE06 single point with band energies (47 atoms, 24 k-points, bands at 6 k-points, spin-polarised): 87 s on 16 vCPUs (AMD EPYC).", "r²SCAN+rVV10 single point with independent-particle optics, 2 runs (47 atoms, 112 k-points, spin-polarised): 2.2 min (1 k-point for the optics, 69 empty bands) and 27 min (109 empty bands) on 16 vCPUs (AMD EPYC).", "Together these used 8.2 vCPU-hours."]}}